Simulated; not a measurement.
{"formula": "Sc2IrSi", "space_group": "P2_1/m", "property": "Bader charges", "method": {"name": "r²SCAN, with Bader's analysis of the density", "program": "our DFT code", "known_error": "In our tests on over 100 crystals, our DFT code's and VASP's mean charges of an element differed by 0.01 e in the median, and by about 0.3 e at most, in perchlorates, where our DFT code's match a calculation with all the electrons."}, "notes": ["A Bader charge is not an oxidation state: in a salt it's usually smaller, and in an alloy it also counts how the atoms share the space.", "Our own script averages the atoms' charges, and gives any maximum of the density on a bond between two like atoms of a non-metal or metalloid to those atoms.", "Electrons between the atoms, as in an electride, count as an atom's unless the density has a maximum there.", "The values leave out spin–orbit coupling."], "structure": {"cell": {"a": 5.517, "b": 4.339, "c": 6.552, "beta": 114.25}, "sites": [["Sc", "2e", 0.1476, 0.25, 0.3991], ["Sc", "2e", 0.2449, 0.25, 0.913], ["Ir", "2e", 0.6284, 0.25, 0.329], ["Si", "2e", 0.6566, 0.25, 0.758]], "relaxed_in": "r²SCAN", "starting_structure": "a calculated one from the Alexandria database"}, "values": {"mean_charges_e": {"Sc": 1.54, "Ir": -2.16, "Si": -0.92}, "mean_basin_volumes_Å3": {"Sc": 11.1, "Ir": 27.0, "Si": 22.3}}, "ground_state": {"method": "r²SCAN", "program": "our DFT code", "energy_above_hull_meV_per_atom": 102, "magnetic_order": "none"}, "run_times": {"this_property": ["Our DFT code, r²SCAN single point with Bader charges (8 atoms, 648 k-points): 14 s on 16 vCPUs (Intel Xeon)."]}}